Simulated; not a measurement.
{"formula": "Ag12Au3In", "space_group": "P4/mmm", "property": "plasma frequency and Fermi velocity", "method": {"name": "r²SCAN", "program": "The DFT code and BoltzTraP2 26.3.1", "known_error": "In our tests on 28 metals, its plasma frequencies missed the measured ones by 13% in the median and were mostly too high, most of all in the magnets Fe and FeSn, at 1.7 and 2.6 times the measured."}, "notes": ["BoltzTraP2 interpolated the bands from 1224 irreducible k-points. The sums over the Fermi surface are at 300 K, without spin–orbit coupling. The plasma frequency is Drude's, unscreened. All electrons are taken to have one mean free path λ, which isn't calculated. Correlations that make electrons heavier are left out."], "structure": {"cell": {"a": 4.134, "c": 16.445}, "sites": [["Ag", "1a", 0, 0, 0], ["Ag", "1b", 0, 0, 0.5], ["Ag", "2g", 0, 0, 0.2469], ["Ag", "4i", 0, 0.5, 0.1233], ["Ag", "4i", 0, 0.5, 0.3708], ["Au", "1c", 0.5, 0.5, 0], ["Au", "2h", 0.5, 0.5, 0.2461], ["In", "1d", 0.5, 0.5, 0.5]], "relaxed_in": "r²SCAN", "starting_structure": "a calculated one from the Alexandria database"}, "values": {"plasma_frequency_eV": 7.19, "rms_fermi_velocity_1e5_m_per_s": 11.5, "resistivity_times_mean_free_path_1e-16_ohm_m2": 11.4, "lowest_plasma_frequency_eV": 7.19, "highest_plasma_frequency_eV": 7.2, "resistivity_times_mean_free_path_along_best_axis_1e-16_ohm_m2": 11.2, "resistivity_times_mean_free_path_along_worst_axis_1e-16_ohm_m2": 12.0}, "ground_state": {"method": "r²SCAN", "program": "dft", "energy_above_hull_meV_per_atom": 14, "magnetic_order": "none"}, "notes_on_the_results": {"notes": ["The plasma frequency is 7.19 eV in the ab plane and 7.20 along c, with a root mean square of 7.19. On their own k-mesh, these sums have 0.26 states per eV and atom at the Fermi level.", "The resistivity times λ is 11.2 × 10⁻¹⁶ Ω m² in the ab plane and 12.0 along c, with a harmonic mean of 11.4."]}, "run_times": {"this_property": ["r²SCAN single point with band energies, 12 runs (16 atoms, 196 k-points): from 9 s (bands at 40 k-points) to 96 s (bands at 320 k-points) on 16 vCPUs, summing to 9.0 min.", "BoltzTraP2, band interpolation and Boltzmann transport, 5 runs (16 atoms): from 18 s (10 bands, 40 irreducible k-points) to 28 s (10 bands, 1,224 irreducible k-points) on 4 vCPUs (AMD EPYC), summing to 1.9 min.", "Together these used 2.5 vCPU-hours."]}}